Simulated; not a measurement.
{"material": "CaSn₃ on ZnTe(001)", "family": "metallic compounds on III–V and II–VI semiconductors", "design": {"semiconductor": "ZnTe", "face": "(001)", "contact": "CaSn3"}, "name": "CaSn₃ on ZnTe(001)", "semiconductor": "ZnTe", "semiconductor_face": "(001)", "contact": "CaSn3", "contact_structure": "relaxed from COD 5910066", "contact_space_group": "Pm-3m", "spin": "none, so any magnetic order is left out", "terminating_element": null, "segregated_element": null, "method": "Periodic cells of alternating semiconductor and contact, each with two interfaces and its own orientation of the contact, which takes the strain. The learned potential PET-MAD chose each cell's endings and arrangement. Our DFT code then relaxed all but the semiconductor's middle in r²SCAN (PAW, 480 eV). A barrier joins r²SCAN's Fermi level to the bulk's HSE06 band edges through the electrostatic potential in that middle, with spin–orbit coupling in the valence edge. It and the interface energy are means of the cell's two interfaces. The interface energy is against the bulk semiconductor and the strained contact, whose strain energy is the learned potential's, at the chemical potentials given, which are in the middle of any range that is left free, and against the pure element for any added atoms. That with no reservoir has each cell at the potentials that favour it least, of those that the two crystals allow. A relaxation has settled once its forces are under 0.12 eV/Å and the next step promises under 0.03 eV, or once they are under 0.35 eV/Å and two steps have gained under 0.03 eV.", "check_against_measurements": {"summary": "This method failed its comparison with measurements on such contacts. Against 47 published barriers of cleanly laid contacts on III–V crystals, nearly all pure metals and two on an antimony-covered face, it was 0.30 eV off (root mean square), and 0.19 eV too low on average. The difference between two contacts on one crystal was 0.22 eV off, which is worse than the 0.17 eV of predicting none, though the difference between two semiconductors under one metal did beat that. These compounds, the ordered alloys and interface energies are unchecked. So these values are this method's, and aren't known to be a real contact's.", "properties": {}}, "notes": ["every interface is clean and at 0 K; the search lets the outer 3 to 4 Å of each crystal mix, which for a reactive metal can take up most or all of the contact, as that may be only 11 Å thick", "the search is short and can miss the lowest arrangement, and the barriers have no image lowering or band bending", "the k-mesh is shifted to leave out the zone's centre, so states at a band's very edge aren't sampled; a negative barrier means that the Fermi level lies in the band, and its size is rough", "VASP supplied the band edges' small steps from the k-mesh to the true extrema, and the spin–orbit shift", "the comparison with measurements above has no II–VI crystal; in a separate one, electron barriers on ZnS, ZnTe and CdTe were nearly 0.4 eV too low"], "caution": "Some of these results are doubtful; see the notes after them.", "electron_barrier_eV": 0.3, "hole_barrier_eV": 1.66, "hse06_band_gap_eV": 1.96, "interface_energy_J_per_m2": -0.43, "interface_energy_with_no_reservoir_J_per_m2": 0.33, "values_are": "means over the cells", "cells_without_a_result": 0, "barrier_standard_error_eV": 0.14, "barrier_standard_error_is": "from the 0.14 eV by which such a contact's cells usually scatter", "chemical_potentials_against_the_elements_eV": {"Zn": -0.57, "Te": -0.57, "Ca": -0.9, "Sn": -0.3}, "cells": [{"contact_face": "(100)", "contact_strains_percent": [2.0, 2.0], "area_angstrom2": 93.5, "formula": "Ca19Sn37Te40Zn35", "electron_barrier_eV": 0.3, "hole_barrier_eV": 1.66, "interface_energy_J_per_m2": -0.43, "rough_electron_barriers_at_the_semiconductors_upper_and_lower_faces_from_the_field_in_its_middle_eV": [0.24, 0.36], "k_mesh": [4, 4, 1], "largest_force_eV_per_angstrom": 0.069, "relaxation_settled": true, "thickest_mixed_layer_angstrom": 0.0, "contact_atoms": 56, "contact_atoms_over_3.6_angstrom_from_the_semiconductors": 47, "structure_from_the_learned_potential": {"lattice_angstrom": [[4.324, 8.647, 0.0], [-8.647, 4.324, 0.0], [-2.305, 4.662, 40.508]], "species": ["Sn", "Sn", "Sn", "Sn", "Sn", "Sn", "Sn", "Sn", "Sn", "Ca", "Ca", "Ca", "Ca", "Ca", "Te", "Te", "Te", "Te", "Te", "Zn", "Zn", "Zn", "Zn", "Zn", "Te", "Te", "Te", "Te", "Te", "Zn", "Zn", "Zn", "Zn", "Zn", "Te", "Te", "Te", "Te", "Te", "Zn", "Zn", "Zn", "Zn", "Zn", "Te", "Te", "Te", "Te", "Te", "Zn", "Zn", "Zn", "Zn", "Zn", "Te", "Te", "Te", "Te", "Te", "Zn", "Zn", "Zn", "Zn", "Zn", "Te", "Te", "Te", "Te", "Te", "Zn", "Zn", "Zn", "Zn", "Zn", "Te", "Te", "Te", "Te", "Te", "Zn", "Zn", "Zn", "Zn", "Zn", "Te", "Te", "Te", "Te", "Te", "Ca", "Ca", "Ca", "Ca", "Ca", "Ca", "Sn", "Sn", "Sn", "Sn", "Sn", "Sn", "Sn", "Sn", "Sn", "Sn", "Sn", "Sn", "Ca", "Ca", "Ca", "Ca", "Sn", "Sn", "Sn", "Sn", "Sn", "Sn", "Sn", "Sn", "Sn", "Sn", "Sn", "Sn", "Ca", "Ca", "Ca", "Ca", "Sn", "Sn", "Sn", "Sn"], "cartesian_positions_angstrom": [[-6.532, 6.199, -14.003], [-2.114, 2.423, -14.007], [4.011, 8.551, -13.905], [-2.024, 10.806, -13.972], [0.28, 4.44, -13.978], [-2.312, 6.523, -13.946], [0.058, 8.59, -13.889], [-4.358, 8.713, -13.867], [-4.308, 4.332, -13.375], [-4.264, 10.828, -11.346], [0.006, 2.176, -11.401], [-0.054, 6.48, -11.377], [0.044, 10.757, -11.191], [-4.375, 6.553, -11.175], [2.176, 8.618, -10.078], [2.144, 4.367, -10.079], [-2.159, 8.649, -10.043], [-2.122, 4.328, -10.03], [-6.517, 4.328, -10.028], [0.029, 8.626, -8.387], [-4.319, 4.324, -8.4], [-8.642, 4.332, -8.381], [-4.345, 8.672, -8.388], [-0.003, 4.324, -8.378], [0.002, 10.804, -6.91], [-4.325, 6.493, -6.913], [-4.326, 10.815, -6.887], [0.001, 2.164, -6.885], [0.003, 6.484, -6.884], [2.162, 6.486, -5.35], [-2.162, 2.162, -5.35], [-2.162, 6.486, -5.35], [-2.162, 10.809, -5.35], [-6.486, 6.486, -5.35], [2.162, 8.647, -3.822], [-2.162, 4.324, -3.822], [-2.162, 8.647, -3.822], [-6.486, 4.324, -3.822], [-6.486, 8.647, -3.822], [-4.324, 8.647, -2.293], [0.0, 0.0, -2.293], [0.0, 4.324, -2.293], [0.0, 8.647, -2.293], [-4.324, 4.324, -2.293], [-4.324, 10.809, -0.764], [0.0, 2.162, -0.764], [0.0, 6.486, -0.764], [0.0, 10.809, -0.764], [-4.324, 6.486, -0.764], [-2.162, 6.486, 0.764], [-2.162, 10.809, 0.764], [-6.486, 6.486, 0.764], [2.162, 6.486, 0.764], [-2.162, 2.162, 0.764], [-2.162, 8.647, 2.293], [-6.486, 4.324, 2.293], [-6.486, 8.647, 2.293], [2.162, 8.647, 2.293], [-2.162, 4.324, 2.293], [0.0, 4.324, 3.822], [0.0, 8.647, 3.822], [-4.324, 4.324, 3.822], [-4.324, 8.647, 3.822], [-8.647, 4.324, 3.822], [0.0, 6.486, 5.35], [0.0, 10.809, 5.35], [-4.324, 6.486, 5.35], [-4.324, 10.809, 5.35], [0.0, 2.162, 5.35], [-6.482, 6.509, 6.836], [2.159, 6.491, 6.851], [-2.168, 2.153, 6.857], [-2.162, 6.488, 6.86], [-2.155, 10.776, 6.839], [-6.491, 4.319, 8.352], [-6.378, 8.653, 8.387], [-2.219, 8.642, 8.415], [2.035, 8.648, 8.418], [-2.092, 4.311, 8.436], [4.267, 8.583, 9.772], [-4.335, 4.395, 9.82], [0.191, 4.384, 9.884], [-0.165, 8.528, 9.974], [-4.301, 8.676, 10.032], [0.055, 2.112, 11.413], [-4.349, 10.899, 11.509], [-4.251, 6.477, 11.559], [-0.107, 10.808, 11.592], [0.01, 6.411, 11.658], [-2.11, 4.178, 11.941], [2.136, 8.648, 12.281], [-6.52, 4.404, 12.286], [-2.292, 7.044, 14.348], [1.844, 4.786, 14.694], [-4.517, 2.502, 14.965], [-3.407, 10.129, 14.952], [-1.392, 3.756, 15.057], [-5.731, 5.748, 15.077], [0.915, 8.06, 15.161], [0.744, 2.514, 16.972], [3.138, 6.98, 16.926], [-4.49, 7.936, 16.941], [-6.841, 3.709, 17.028], [-0.322, 5.948, 17.018], [-3.454, 4.911, 17.004], [-2.231, 1.452, 17.055], [-1.442, 9.012, 17.13], [-4.508, 2.629, 19.288], [-0.238, 0.353, 19.463], [-2.438, 6.848, 19.472], [1.974, 4.765, 19.195], [-5.682, 5.822, 19.63], [-1.268, 3.648, 19.634], [-3.436, 10.11, 19.641], [0.83, 8.002, 19.622], [-3.685, 4.709, 21.819], [0.932, 2.593, 21.667], [-1.177, 9.108, 21.748], [2.821, 6.925, 21.75], [-6.679, 3.467, 21.8], [-2.409, 1.689, 21.815], [-4.56, 8.109, 21.715], [-0.205, 5.716, 21.668], [-4.54, 2.575, 24.433], [-0.188, 0.401, 23.951], [-2.336, 6.875, 23.926], [1.908, 4.718, 24.007], [-5.612, 5.822, 24.056], [-1.29, 3.656, 24.072], [-3.454, 10.102, 24.043], [0.824, 8.03, 24.099]]}, "structure_relaxed_in_r2scan": {"lattice_angstrom": [[4.324, 8.647, 0.0], [-8.647, 4.324, 0.0], [-2.322, 4.7, 40.417]], "species": ["Sn", "Sn", "Sn", "Sn", "Sn", "Sn", "Sn", "Sn", "Sn", "Ca", "Ca", "Ca", "Ca", "Ca", "Te", "Te", "Te", "Te", "Te", "Zn", "Zn", "Zn", "Zn", "Zn", "Te", "Te", "Te", "Te", "Te", "Zn", "Zn", "Zn", "Zn", "Zn", "Te", "Te", "Te", "Te", "Te", "Zn", "Zn", "Zn", "Zn", "Zn", "Te", "Te", "Te", "Te", "Te", "Zn", "Zn", "Zn", "Zn", "Zn", "Te", "Te", "Te", "Te", "Te", "Zn", "Zn", "Zn", "Zn", "Zn", "Te", "Te", "Te", "Te", "Te", "Zn", "Zn", "Zn", "Zn", "Zn", "Te", "Te", "Te", "Te", "Te", "Zn", "Zn", "Zn", "Zn", "Zn", "Te", "Te", "Te", "Te", "Te", "Ca", "Ca", "Ca", "Ca", "Ca", "Ca", "Sn", "Sn", "Sn", "Sn", "Sn", "Sn", "Sn", "Sn", "Sn", "Sn", "Sn", "Sn", "Ca", "Ca", "Ca", "Ca", "Sn", "Sn", "Sn", "Sn", "Sn", "Sn", "Sn", "Sn", "Sn", "Sn", "Sn", "Sn", "Ca", "Ca", "Ca", "Ca", "Sn", "Sn", "Sn", "Sn"], "cartesian_positions_angstrom": [[-6.513, 6.246, -13.974], [-2.152, 2.383, -13.966], [4.071, 8.592, -13.922], [-2.034, 10.823, -13.93], [0.222, 4.381, -13.979], [-2.311, 6.499, -13.912], [-0.002, 8.609, -13.903], [-4.338, 8.689, -13.873], [-4.323, 4.325, -13.382], [-4.245, 10.833, -11.43], [0.002, 2.169, -11.475], [-0.072, 6.459, -11.464], [0.063, 10.742, -11.272], [-4.388, 6.546, -11.256], [2.175, 8.602, -10.047], [2.143, 4.368, -10.045], [-2.159, 8.645, -10.032], [-2.131, 4.317, -10.011], [-6.517, 4.329, -10.008], [0.026, 8.622, -8.4], [-4.323, 4.321, -8.409], [-8.632, 4.329, -8.389], [-4.345, 8.67, -8.4], [-0.018, 4.319, -8.388], [0.002, 10.802, -6.882], [-4.325, 6.49, -6.884], [-4.328, 10.81, -6.859], [0.0, 2.161, -6.853], [0.004, 6.483, -6.857], [2.162, 6.486, -5.35], [-2.162, 2.162, -5.35], [-2.162, 6.486, -5.35], [-2.162, 10.809, -5.35], [-6.486, 6.486, -5.35], [2.162, 8.647, -3.822], [-2.162, 4.324, -3.822], [-2.162, 8.647, -3.822], [-6.486, 4.324, -3.822], [-6.486, 8.647, -3.822], [-4.324, 8.647, -2.293], [0.0, 0.0, -2.293], [0.0, 4.324, -2.293], [0.0, 8.647, -2.293], [-4.324, 4.324, -2.293], [-4.324, 10.809, -0.764], [0.0, 2.162, -0.764], [0.0, 6.486, -0.764], [0.0, 10.809, -0.764], [-4.324, 6.486, -0.764], [-2.162, 6.486, 0.764], [-2.162, 10.809, 0.764], [-6.486, 6.486, 0.764], [2.162, 6.486, 0.764], [-2.162, 2.162, 0.764], [-2.162, 8.647, 2.293], [-6.486, 4.324, 2.293], [-6.486, 8.647, 2.293], [2.162, 8.647, 2.293], [-2.162, 4.324, 2.293], [0.0, 4.324, 3.822], [0.0, 8.647, 3.822], [-4.324, 4.324, 3.822], [-4.324, 8.647, 3.822], [-8.647, 4.324, 3.822], [0.0, 6.486, 5.35], [0.0, 10.809, 5.35], [-4.324, 6.486, 5.35], [-4.324, 10.809, 5.35], [0.0, 2.162, 5.35], [-6.483, 6.505, 6.861], [2.158, 6.494, 6.877], [-2.168, 2.157, 6.878], [-2.163, 6.489, 6.887], [-2.154, 10.786, 6.864], [-6.486, 4.324, 8.342], [-6.384, 8.654, 8.381], [-2.217, 8.649, 8.405], [2.035, 8.652, 8.393], [-2.094, 4.314, 8.408], [4.259, 8.588, 9.776], [-4.327, 4.396, 9.838], [0.187, 4.393, 9.899], [-0.166, 8.536, 9.99], [-4.299, 8.664, 10.061], [0.034, 2.1, 11.396], [-4.351, 10.908, 11.486], [-4.274, 6.464, 11.551], [-0.096, 10.818, 11.57], [0.016, 6.427, 11.626], [-2.104, 4.204, 12.056], [2.134, 8.636, 12.381], [-6.542, 4.39, 12.395], [-2.377, 7.017, 14.582], [1.91, 4.758, 14.769], [-4.51, 2.495, 14.984], [-3.404, 10.126, 15.022], [-1.352, 3.736, 15.092], [-5.682, 5.755, 15.115], [0.878, 8.0, 15.185], [0.787, 2.511, 17.006], [3.139, 6.965, 16.976], [-4.516, 7.967, 17.069], [-6.81, 3.703, 17.043], [-0.28, 5.9, 17.083], [-3.47, 4.837, 17.086], [-2.272, 1.454, 17.057], [-1.389, 9.044, 17.177], [-4.524, 2.601, 19.379], [-0.221, 0.4, 19.436], [-2.41, 6.882, 19.465], [1.939, 4.752, 19.311], [-5.632, 5.808, 19.583], [-1.289, 3.645, 19.604], [-3.468, 10.138, 19.617], [0.826, 8.008, 19.592], [-3.587, 4.732, 21.789], [0.925, 2.569, 21.694], [-1.219, 9.083, 21.769], [2.89, 6.948, 21.719], [-6.688, 3.557, 21.797], [-2.389, 1.615, 21.805], [-4.528, 8.078, 21.716], [-0.244, 5.759, 21.686], [-4.534, 2.592, 24.404], [-0.205, 0.4, 23.972], [-2.358, 6.866, 23.963], [1.918, 4.763, 23.982], [-5.603, 5.833, 23.971], [-1.268, 3.629, 23.978], [-3.459, 10.144, 23.959], [0.824, 8.027, 24.0]]}}], "notes_on_the_results": {"notes": ["in cell 1 the two interfaces together are rich in the semiconductor's anions, as the search could choose among a face's endings and add atoms; a real contact with fewer to draw on could have another barrier", "a negative interface energy may mean that the two crystals gain by reacting, or may come from where a free chemical potential was put in its range. The barrier is that of the arrangements found, and another search could give a different one", "the search could add or remove atoms at the chemical potentials given, as if from a reservoir, and the interface energy includes what that gained; had the two crystals been their only source, with pure elements left over, the same cells would give 0.33 J/m², or less if those elements reacted in turn", "the calculated gap is 0.2 to 0.4 eV narrower than the measured one"]}, "run_times": ["structure search with the learned potential PET-MAD (131 atoms): 806 s on 16 vCPUs (AMD EPYC).", "r²SCAN relaxation in our DFT code (131 atoms): 209 s on 16 vCPUs (Intel Xeon).", "r²SCAN single point in our DFT code (131 atoms): 625 s on 60 vCPUs (AMD EPYC)."]}